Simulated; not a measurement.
{"formula": "La3Ni3Si2", "space_group": "Pnma", "property": "plasma frequency and Fermi velocity", "method": {"name": "r²SCAN", "program": "The DFT code and BoltzTraP2 26.3.1", "known_error": "In our tests on 28 metals, its plasma frequencies missed the measured ones by 13% in the median and were mostly too high, most of all in the magnets Fe and FeSn, at 1.7 and 2.6 times the measured."}, "notes": ["BoltzTraP2 interpolated the bands from 2730 irreducible k-points. The sums over the Fermi surface are at 300 K, without spin–orbit coupling. The plasma frequency is Drude's, unscreened. All electrons are taken to have one mean free path λ, which isn't calculated. Correlations that make electrons heavier are left out."], "structure": {"cell": {"a": 7.502, "b": 13.884, "c": 6.234}, "sites": [["La", "4c", 0.1075, 0.25, 0.1175], ["La", "8d", 0.0249, 0.6063, 0.3623], ["Ni", "4c", 0.2715, 0.25, 0.5408], ["Ni", "8d", 0.1193, 0.0401, 0.11], ["Si", "8d", 0.1787, 0.5845, 0.8682]], "relaxed_in": "r²SCAN", "starting_structure": "a calculated one from the Alexandria database"}, "values": {"plasma_frequency_eV": 1.86, "rms_fermi_velocity_1e5_m_per_s": 2.07, "resistivity_times_mean_free_path_1e-16_ohm_m2": 31.9, "lowest_plasma_frequency_eV": 1.75, "highest_plasma_frequency_eV": 2.03, "resistivity_times_mean_free_path_along_best_axis_1e-16_ohm_m2": 29.6, "resistivity_times_mean_free_path_along_worst_axis_1e-16_ohm_m2": 34.3}, "ground_state": {"method": "r²SCAN", "program": "dft", "energy_above_hull_meV_per_atom": 0, "magnetic_order": "none"}, "notes_on_the_results": {"notes": ["The plasma frequency is 2.03 eV along b, 1.80 along a and 1.75 along c, with a root mean square of 1.86. On their own k-mesh, these sums have 0.63 states per eV and atom at the Fermi level.", "The resistivity times λ is 29.6 × 10⁻¹⁶ Ω m² along b, 32.2 along c and 34.3 along a, with a harmonic mean of 31.9."]}, "run_times": {"this_property": ["r²SCAN single point with band energies, 18 runs (32 atoms, 80 k-points): from 48 s (bands at 72 k-points) to 4.3 min (bands at 347 k-points) on 16 vCPUs, summing to 50 min.", "BoltzTraP2, band interpolation and Boltzmann transport, 6 runs (32 atoms, 14 bands): from 3 s (30 irreducible k-points) to 46 s (2,730 irreducible k-points) on 4 vCPUs (Intel Xeon), summing to 66 s.", "Together these used 13 vCPU-hours."]}}